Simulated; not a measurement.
{"series": "The resistance of grain boundaries in Zr (hcp): symmetric tilt about [0001]", "what_changes": "the tilt angle, which is 0° on (11-20). A member keeps its usual name, which may be another description of the same boundary.", "about": "These values are gathered from the members' own records, and the series may have further members that aren't given here. A pair of members is compared in the methods that have both. The methods disagree on it if two put it in opposite orders, each by more than any stated margin, and it's otherwise too close to tell if one is within that margin. Signs are counted likewise. A percentage is null where the mean size is within the margin. Agreement between methods doesn't show that they're right.", "quantities": [{"quantity": "the specific resistance at 300 K, in fΩ m²", "methods_and_checks": ["Landauer transmission from plane-wave DFT, in r²SCAN, PBEsol and LAK (the meta-GGA of Lebeda, Aschebrock and Kümmel), across one flat, ordered boundary that r²SCAN relaxed from potentials' proposals. The resistance leaves out the perfect crystals' ballistic one. This method missed its lab check. As a share of what measured polycrystals show for each boundary crossed, which is itself uncertain by up to twofold, the median resistance of clean coincidence boundaries was about 90% in Al, 20% in Cu and 20% in Ni. Against less certain measurements it was about 50% in Au and 80% in Mo. Aluminium's coherent twin resisted 9 times as much as in its one measurement, in each of two programs. Earlier studies by this method missed too, as real boundaries in bulk metals resisted more than the calculated ones."], "members": [{"member": "Σ19 (32-50)[0001] symmetric tilt boundary, at 13.2°", "note": "Few or none of the search's random starts led straight to this form, so a lower one may well exist. A lower candidate was set aside, since its grains had distorted to their middles or its relaxation hadn't ended. The bicrystal in which it was searched was distorted even in its grains' middles, so thicker grains may have another form. An atom moved by 0.4 Å in the last relaxation, so this form differs from the bicrystal's.", "r²SCAN": 2.71, "PBEsol": 2.55, "LAK": 2.75}, {"member": "Σ7 (21-30)[0001] symmetric tilt boundary, at 21.8°", "note": "Few or none of the search's random starts led straight to this form, so a lower one may well exist. The bicrystal in which it was searched was distorted even in its grains' middles, so thicker grains may have another form.", "r²SCAN": 2.43, "PBEsol": 2.26, "LAK": 2.75}, {"member": "Σ13 (31-40)[0001] symmetric tilt boundary, at 32.2°", "note": "The bicrystal in which it was searched was distorted even in its grains' middles, so thicker grains may have another form.", "r²SCAN": 2.72, "PBEsol": 2.4, "LAK": 3.13}, {"member": "Σ7 (41-50)[0001] symmetric tilt boundary, at 38.2°", "note": "Its disturbed atoms lie in separate layers, or spread over more than 9 Å, so it may include a fault beside the named boundary, and its values are those of the whole. Few or none of the search's random starts led straight to this form, so a lower one may well exist. The bicrystal in which it was searched was distorted even in its grains' middles, so thicker grains may have another form. An atom moved by 0.2 Å in the last relaxation, so this form differs from the bicrystal's.", "r²SCAN": 2.65, "PBEsol": 2.48, "LAK": 3.06}], "agreement": {"margin": 0.02, "all methods": {"on_each_member's_sign": {"agree": 4, "disagree": 0}, "on_each_pair's_order": {"agree": 2, "disagree": 3, "too_close_to_tell": 1}}, "PBEsol against r²SCAN": {"on_each_member's_sign": {"agree": 4, "disagree": 0}, "on_each_pair's_order": {"agree": 4, "disagree": 1, "too_close_to_tell": 1}, "mean_difference": -0.205, "mean_absolute_difference_as_percent_of_the_mean_size": 7.8, "mean_absolute_difference_in_changes_between_members_as_percent_of_their_mean_size": 51.6}, "LAK against r²SCAN": {"on_each_member's_sign": {"agree": 4, "disagree": 0}, "on_each_pair's_order": {"agree": 3, "disagree": 1, "too_close_to_tell": 2}, "mean_difference": 0.295, "mean_absolute_difference_as_percent_of_the_mean_size": 11.2, "mean_absolute_difference_in_changes_between_members_as_percent_of_their_mean_size": 129.0}}}]}